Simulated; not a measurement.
{"formula": "SrGdSi4N7", "space_group": "P6_3mc", "property": "relaxed structure and formation energy", "method": {"name": "r²SCAN", "program": "dft", "known_error": "On compounds other than oxides and halides in our tests, it missed measured formation enthalpies by 0.06 eV per atom and volumes by 1.6% on average. Its competing phases and elements may have used any of our builds. Put on one zero, their energies agreed within 0.13 meV per atom in nine of ten, but about one magnetic run in fifty ended in another state."}, "notes": ["A learned potential took the relaxation's first steps, and DFT finished it. No distortion of lower symmetry was looked for, except any that an order of spins or orbitals brings, so the crystal may be unstable against one.", "The hull is built from a list of measured and predicted phases of these elements, in the same method. Most of those were relaxed by a learned potential and then loosely by DFT, which in a few left the potential's cell as it was.", "A label such as Si1 counts that element's sites, in the structure's order.", "Our list of phases has no other structure of this formula, so none was compared.", "The gap in r²SCAN is typically 20 to 30% too narrow, by our tests.", "r²SCAN can choose the wrong magnetic order, or give one to a crystal that really has none."], "caution": "Some of these results are doubtful; see the notes after them.", "values": {"formation_energy_eV_per_atom": -1.427, "energy_above_hull_meV_per_atom": 26, "cohesive_energy_eV_per_atom": 5.89, "band_gap_eV": 3.22, "gap_is_direct": false, "least_direct_gap_eV": 3.43, "density_g_per_cm3": 4.84, "volume_Å3_per_atom": 12.02, "magnetic_order": "ferromagnetic", "kind_of_order_is_decided_in_this_method": false, "net_moment_μB_per_formula_unit": 7.0, "dimensions_of_bonding": 3, "is_polar": true, "nearest_neighbours_Å": {"Si–N": 1.7, "Gd–N": 2.33, "Sr–N": 2.93}, "neighbours": {"Sr": "12 N (3 at 2.93, 6 at 3.03 and 3 at 3.13 Å) [SrN₁₂ anticuboctahedron]", "Gd": "6 N (3 at 2.33 and 3 at 2.34 Å) [GdN₆ octahedron]", "Si1": "4 N (3 at 1.70 and 1 at 1.88 Å) [SiN₄ tetrahedron, uneven bonds]", "Si2": "4 N (1 at 1.71, 2 at 1.72 and 1 at 1.98 Å) [SiN₄ tetrahedron, uneven bonds]", "N1": "4 Si (1 at 1.88 and 3 at 1.98 Å)", "N2 and N3": "2 Si at 1.70 to 1.72 Å (115 to 119° apart), 1 Gd at 2.33 to 2.34 Å and 2 Sr at 2.93 to 3.13 Å"}, "shortest_distances_of_other_pairs_Å": {"Si–Si": 2.89, "Gd–Si": 3.48, "Sr–Si": 3.5, "Sr–Gd": 3.64}, "lowest_mixture_of_other_formulas": [{"formula": "Gd3Si6N11", "space_group": "P4bm", "share_of_atoms": 0.513, "formation_energy_eV_per_atom": -1.51, "structure_is_by_analogy": true}, {"formula": "Sr2Si5N8", "space_group": "Pmn2_1", "share_of_atoms": 0.385, "formation_energy_eV_per_atom": -1.392, "structure_is_from": "the Materials Project"}, {"formula": "SrSiN2", "space_group": "P2_1/c", "share_of_atoms": 0.103, "formation_energy_eV_per_atom": -1.391, "structure_is_from": "the Materials Project"}], "energy_above_that_mixture_meV_per_atom": 26}, "structure": {"cell": {"a": 6.046, "c": 9.868}, "sites": [["Sr", "2b", "1/3", "2/3", 0], ["Gd", "2b", "1/3", "2/3", 0.3685], ["Si", "2a", 0, 0, 0.4457], ["Si", "6c", 0.1739, 0.8261, 0.6777], ["N", "2a", 0, 0, 0.2553], ["N", "6c", 0.1516, 0.8484, 0.5063], ["N", "6c", 0.4874, 0.5126, 0.7282]], "relaxed_in": "r²SCAN", "before_relaxation": {"source": "a guess, made by putting other elements into another crystal's structure, and relaxing or resizing it with learned potentials", "space_group": "P6_3mc", "cell": {"a": 6.046, "c": 9.86}, "sites": [["Sr", "2b", "1/3", "2/3", 0], ["Gd", "2b", "1/3", "2/3", 0.3689], ["Si", "2a", 0, 0, 0.4465], ["Si", "6c", 0.1738, 0.8262, 0.6785], ["N", "2a", 0, 0, 0.2559], ["N", "6c", 0.1517, 0.8483, 0.507], ["N", "6c", 0.4874, 0.5126, 0.7293]]}}, "notes_on_the_results": {"notes": ["The lowest orders that were compared lie within 1 meV per magnetic atom of each other, so in this method the crystal would order only below about 10 K, if at all, unless other pairs of spins couple more strongly.", "Through its 12 N, Sr shares faces with 4 Gd, edges with 12 Si, and corners with 12 Sr. Through its 6 N, Gd shares faces with 4 Sr, and corners with 12 Si. Through its 4 N, each Si shares edges with 3 Sr, and corners with 3 Gd and 6 Si (Si–N–Si 106 to 119°).", "The formation energy is relative to fcc Sr (ferromagnetic in r²SCAN, unlike the real metal; the moments lower that metal by about 8 meV per Sr atom), ferromagnetic hcp Gd, diamond Si and N₂ molecules.", "The relaxed crystal is itself among the listed phases, one built by analogy with a form of SrYSi₄N₇.", "The magnetic order is undecided, since the lowest states are too close to rank with confidence.", "The gap depends on the order: in r²SCAN and on the same k-points, another state, with opposed spins and no net moment, has a gap that is 0.06 eV wider.", "The band gap runs from the top of the valence bands at M in the majority spin to the bottom of the conduction bands at Γ in the other. The least direct gap within one spin lies at Γ."]}, "run_times": {"relaxation_and_ground_state": ["The learned potential PET-OMat, first guess at the structure, which DFT may not use (26 atoms): 12 s on 4 vCPUs (AMD EPYC).", "r²SCAN single point, 3 runs (26 atoms, spin-polarised): from 19 s (32 k-points, light settings) to 28 s (48 k-points) on 4 vCPUs (Intel Xeon), summing to 68 s.", "r²SCAN single point, 6 runs (spin-polarised): from 12 s (52 atoms, 16 k-points, light settings) to 51 s (26 atoms, 144 k-points) on 16 vCPUs, summing to 2.5 min.", "r²SCAN relaxation (26 atoms, 48 k-points, spin-polarised, 6 steps): 10 s on 16 vCPUs (AMD EPYC).", "r²SCAN single point with band energies, 2 runs (26 atoms, 144 k-points, spin-polarised): 25 s (bands at 18 k-points) and 34 s (bands at 48 k-points) on 16 vCPUs (AMD EPYC).", "Together these used 65 vCPU-minutes."]}}